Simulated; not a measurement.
{"formula": "HfVZn4", "space_group": "F-43m", "property": "magnetic ground state among collinear orders", "method": {"name": "r²SCAN", "program": "dft", "known_error": "On metals of V to Ni other than oxides and halides in our tests, it told rightly whether a magnet has a net moment or is an antiferromagnet in 82 of 96, made strong magnets' net moments 14% too large on average, and gave moments to 13 of 22 that have no magnetic order. Its competing phases and elements may have used any of our builds. Put on one zero, their energies agreed within 0.13 meV per atom in nine of ten, but about one magnetic run in fifty ended in another state."}, "notes": ["The moments are spins alone, and a site's is that within a sphere whose radius is about 0.4 of its atom's shortest bond.", "The values with spin–orbit coupling rest on a further run, with no atom moved and the spins started along c. All the others leave it out.", "Moments that are too large can reverse the polarisation's sign, as they do in iron.", "In our tests r²SCAN made most magnetic metals' net moments too large, a few by over half. A weak moment can be several times too large, and even a large one may not be real."], "caution": "Some of these results are doubtful; see the notes after them.", "values": {"magnetic_order": "ferromagnetic", "kind_of_order_is_decided_in_this_method": true, "net_moment_μB_per_formula_unit": 2.79, "magnetisation_T": 0.36, "site_moments_μB": {"Hf": 0.05, "V": 2.47}, "spin_polarisation_at_fermi_level_percent": -36, "with_spin_orbit": {"sizes_of_spin_moments_μB": {"V": 2.47}, "net_spin_moment_μB_per_formula_unit": 2.8}, "without_it_on_the_same_k_points": {"sizes_of_spin_moments_μB": {"V": 2.47}, "net_spin_moment_μB_per_formula_unit": 2.81}, "list_of_orders": [{"order": "parallel spins", "energy_meV_per_magnetic_atom": 0}, {"order": "spins opposed in half of the V–V pairs at 5.04 Å and all at 7.12 Å", "energy_meV_per_magnetic_atom": 29}, {"order": "spins opposed in 2/3 of the V–V pairs at 5.04 Å and 1/3 at 7.12 Å", "energy_meV_per_magnetic_atom": 36}, {"order": "spins opposed in 2/3 of the V–V pairs at 5.04 Å and none at 7.12 Å", "energy_meV_per_magnetic_atom": 48}]}, "structure": {"cell": {"a": 7.124}, "sites": [["Hf", "4a", 0, 0, 0], ["V", "4c", 0.25, 0.25, 0.25], ["Zn", "16e", 0.6249, 0.6249, 0.6249]], "relaxed_in": "r²SCAN", "starting_structure": "a calculated one from the Alexandria database"}, "ground_state": {"method": "r²SCAN", "program": "dft", "energy_above_hull_meV_per_atom": 0}, "notes_on_the_results": {"notes": ["By their coarse meshes of k-points, the list's energies can be several meV off.", "The polarisation is averaged over about 0.1 eV, and is negative since it favours the minority spin.", "This is the lowest state found from six collinear starts. The list's distances and energies, per V, are from rougher runs with fewer k-points, on the structure relaxed from parallel spins. With the two compared states relaxed and with the full k-points, the best other state lies 27 meV per V higher. The list leaves out further states, from +51 up.", "It isn't a half-metal: the majority spin has a gap of 0.39 eV, but the Fermi level lies 0.16 eV below it."]}}